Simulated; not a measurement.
{"formula": "Na3TlBr6", "space_group": "P2_1/c", "property": "lattice thermal conductivity", "of": {"temperature_K": 600}, "method": {"name": "the phonons' Boltzmann equation with three-phonon, four-phonon and isotope scattering, and wave-like tunnelling between branches, on forces from r²SCAN+rVV10", "program": "The DFT code, phono3py 4.13 and FourPhonon 1.3, with our own scripts for the force constants", "known_error": "In our tests near 300 K, some in PBEsol, crystals that were too anharmonic for this method or had imaginary modes came out at 0.3 to 4 times the measured value."}, "notes": ["The crystal is taken as perfectly ordered, and any mixing of its elements on one kind of site, as in a solid solution, would usually lower the conductivity, and greatly if their masses differ widely.", "An element's sites are numbered in the order in which the structure lists them.", "Wavevectors q are in the reciprocal axes of the conventional cell.", "The vibrations are calculated without spin–orbit coupling, which can shift them with such heavy atoms.", "The remaining notes are on the crystal's structure and ground state.", "The gap of a halide in r²SCAN+rVV10 is typically 25 to 35% too narrow, by our tests."], "caution": "Some of these results are doubtful; see the notes after them.", "structure": {"cell": {"a": 7.007, "b": 7.637, "c": 12.585, "beta": 122.99}, "sites": [["Na", "2a", 0, 0, 0], ["Na", "4e", 0.2027, 0.1012, 0.7439], ["Tl", "2d", 0.5, 0, 0.5], ["Br", "4e", 0.1092, 0.1766, 0.4295], ["Br", "4e", 0.2576, 0.6892, 0.4235], ["Br", "4e", 0.4108, 0.0564, 0.2588]], "relaxed_in": "r²SCAN+rVV10", "starting_structure": "a calculated one from the Alexandria database"}, "values": {"conductivity_W_per_m_K": null}, "ground_state": {"method": "r²SCAN+rVV10", "program": "dft", "energy_above_hull_meV_per_atom": 21, "magnetic_order": "none"}, "notes_on_the_results": {"notes": ["The conductivity isn't settled, since in displacements as large as thermal motion's at 600 K the cubic forces are 41.9% of the harmonic ones, and we trust force constants of the lattice at rest only up to 30%. The fitted force constants give no imaginary phonon.", "Its phonons' widths are on average 50.2% of their frequencies, counting none as over 100%, where we trust this perturbation theory only up to 8%. Without four-phonon scattering, whose calculated rates are unsure once they are so high, the mean width would be 26.4%. The solution itself came to 0.25 W/(m K), as a mean over directions. That and the figures below may be far off, and count as no values. In our tests, crystals that were too anharmonic mostly came out at 0.4 to 0.9 times their measured conductivities, but CuI at 4 times. The force constants were fitted to the forces in 70 randomly displaced supercells, with Born charges found by perturbation theory with r²SCAN.", "By direction, the solution came to 0.24 W/(m K) along a, 0.26 along b and 0.25 along c, and its principal values are 0.23, 0.26 and 0.27. The lowest lies 11° from a.", "The heat capacity is 1.46 MJ/(m³ K). In displacements as large as classical thermal motion's, the cubic forces are 42% of the harmonic ones. The strongest bonds set that figure, which says little of a loosely held atom. Over all the modes, most of which carry little heat, the phonons' widths are on average 50.2% of their frequencies, and would be 26.4% without four-phonon scattering. Four-phonon collisions make 46% of the scattering of those that carry the heat.", "Half of the heat is carried by phonons below 20 cm⁻¹, and nine tenths below 120, in a spectrum that reaches 212. Half is carried by free paths of over 0.90 nm, in modes that hold 0.66% of the heat capacity. Half is carried by phonons that are faster than 1.2 km/s, and half by those that live longer than 0.76 ps. These medians follow whichever modes still carry the heat, so more scattering can raise them.", "By frequency, in steps of 20 cm⁻¹ from zero, the shares of the heat are 50, 18, 8, 7, 4, 2, 2, 2 and 2%, with 4% above 180. By branch, counted from the lowest at each wavevector, the first 6 carry 22, 22, 12, 6, 2 and 2%, and the other 54 together 34%.", "These are the 8 modes with the largest shares of the heat on this mesh of 315 wavevectors, each with its number of equivalent wavevectors, its frequency, speed and lifetime, and their joint share: branch 3 at q = (0, 0, 1/5), ×2, 17 cm⁻¹, 2.6 km/s, 3.1 ps, 4.5%; branch 1 at q = (1/9, 0, −1/5), ×2, 7 cm⁻¹, 1.5 km/s, 8.0 ps, 3.6%; branch 1 at q = (0, 0, 1/5), ×2, 7 cm⁻¹, 1.4 km/s, 8.0 ps, 3.4%; branch 2 at q = (1/9, 0, 0), ×2, 9 cm⁻¹, 1.5 km/s, 5.0 ps, 2.5%; branch 2 at q = (1/9, 1/7, 0), ×4, 13 cm⁻¹, 1.6 km/s, 2.4 ps, 2.3%; branch 2 at q = (0, 1/7, 1/5), ×4, 14 cm⁻¹, 1.4 km/s, 2.9 ps, 2.2%; branch 4 at q = (0, 1/7, 1/5), ×4, 24 cm⁻¹, 2.4 km/s, 1.0 ps, 2.2%; branch 2 at q = (1/9, 1/7, −1/5), ×4, 12 cm⁻¹, 1.4 km/s, 3.0 ps, 2.1%. The modes nearest Γ also stand for the longer waves that the mesh misses, so their shares, and those of the lowest frequencies, depend on the mesh. The four-phonon rates are sampled at random, so the lifetime and share of a mode that is scattered mostly that way can be far off.", "It would be 16% higher without four-phonon scattering, the same with one isotope of each element, and the same by relaxation times. Tunnelling between modes gives 85% of it, or 0.21 W/(m K), which is left out of the shares of the heat above. Our own correction for the longest sound waves, which phono3py's mesh samples poorly, gives 2% of the conductivity. In grains of 100 nm, whose walls scatter every phonon, it is 0.25 W/(m K), or 100% as much. That includes 0.21 W/(m K) of tunnelling, which was calculated again with the walls' scattering added to the modes' widths. Of the heat in those grains, tunnelling aside, half is carried below 22 cm⁻¹ and nine tenths below 125, and the lowest three branches carry 55%. With tunnelling, the conductivity within such a grain is 0.23 W/(m K) along a, 0.26 along b and 0.25 along c. Tunnelling isn't calculated again for the mean values without four-phonon scattering and with one isotope of each element, but is held at 0.21 W/(m K).", "By the fitted force constants, the lowest optical mode at Γ is 20 cm⁻¹, with 72% of its kinetic energy on Br (38% on Br1 and 29% on Br2) and 20% on Tl; and the lowest mode of the waves that double the cell, at q = (0, 0, 1/2), is 18 cm⁻¹, moving the atoms mostly along a, with 64% of its kinetic energy on Br (25% on Br1 and 20% on Br2) and 28% on Tl. Under 40 cm⁻¹ the fit can be off by tens of cm⁻¹, and can hide a weak instability. A mode can be low because its atoms are heavy, so these shares needn't show which atom is held most loosely.", "At 600 K its phonons are strongly damped. Heat then also shifts their frequencies, which is left out, and can change the value by a third or more.", "A separate calculation of its harmonic spectrum, by frozen waves, found no imaginary mode at its own wavevectors.", "The remaining notes are on the crystal's structure and ground state.", "Learned potentials relaxed some other structures of this formula and put them higher, and DFT didn't calculate them, so one may still be lower."]}, "run_times": {"this_property": ["Drawing of randomly displaced supercells: 2 s on 4 vCPUs (AMD EPYC).", "r²SCAN+rVV10 single point, 74 runs: from 4 s (60 atoms, 2 k-points) to 29 s (100 atoms, 4 k-points) on 16 vCPUs, summing to 13 min.", "r²SCAN DFPT permittivity and Born charges with their ground state (20 atoms, 36 k-points, further k-points of its own for the field's response): 15 s on 16 vCPUs (AMD EPYC).", "phono3py and FourPhonon, phonon Boltzmann transport with three-phonon scattering and randomly sampled four-phonon processes, after a fit of force constants to given forces (20 atoms, 315 three-phonon q-points): 7.0 min on 16 vCPUs (Intel Xeon).", "Together these used 5.4 vCPU-hours."]}}